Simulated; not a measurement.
{"material": "Cmmm BiTi₈O₇(010) on P-6m2 ZrTe(10-10)", "family": "joints between two conductors", "design": {"substrate": "ZrTe", "film": "BiTi8O7", "fit": 1}, "method": "One abrupt interface between two stoichiometric slabs in vacuum, at 0 K, with the film strained to the substrate. Indices are on the axes of each space group's standard setting. Each crystal was relaxed beforehand in r²SCAN+rVV10 in VASP. The learned potential PET-MAD ranked its faces and endings, and with D3 chose the arrangement, and but for magnetic metals and some other magnets set the film's thinning and inner displacements and each slab's far face, which DFT holds as they are. On earlier builds of our DFT code (PAW, 480 eV, dipole correction), r²SCAN+rVV10 first relaxed up to 6 Å on each side of the interface, and the same atoms of each slab alone, for up to three pairs of endings. The values are those of the pair with the highest work of separation less the cost of its two cuts, which is the potential's less what the bare slabs gain in DFT.", "check_against_measurements": {"summary": "The works were compared with published values for 30 pairs. The 6 pairs of solid elements, whose values rest on estimated surface energies, were 0.27 J/m² off (root mean square), but the 24 of a metal on a carbide, nitride or boride, mostly measured as liquid drops and then raised by 28% (the median by which the solid metals' calculated surface energies exceed their liquids' measured surface tensions), were 1.3 J/m² too high on average, and their differences hardly beat predicting none (1.15 against 1.26 J/m²). The work functions of 41 faces, nearly all of elements, were 0.31 eV off, and 0.11 eV too low on average. Works between other compounds, and the distance, are unchecked. About a fifth of the library was added after this comparison: most of its magnets, ordered alloys and semimetals, every crystal of over 24 atoms, and those with Pr, Nd or a noble gas.", "properties": {"work of separation": {"bar": "missed, with an error in a change of 1.18 J/m², against a bar of 0.45 and 1.44 for predicting no change", "least_change_taken_as_resolved": "1.45 J/m²"}, "contact potential": {"bar": "missed, with an error in a change of 0.41 eV, against a bar of 0.30 and 0.82 for predicting no change", "least_change_taken_as_resolved": "0.45 eV"}}}, "warnings": ["Nothing tests how far the two crystals would react in time, or whether this interface could be grown. Other faces, endings or oxygen contents can give very different values."], "caution": "Some of these results are doubtful; see the notes after them.", "substrate": {"formula": "ZrTe", "space_group": "P-6m2", "lattice_lengths_A": [3.785, 3.785, 3.873], "face": "(10-10)", "cells_in_the_ending": 1, "outer_planes_before_relaxing": "Te, Zr at 1.1 Å", "on_the_relaxed_bare_face": "each element's outermost atom lies at a depth of 0.0 Å for Te and 1.2 Å for Zr", "bare_work_function_eV": 4.65}, "film": {"formula": "BiTi8O7", "space_group": "Cmmm", "lattice_lengths_A": [7.797, 16.784, 3.012], "face": "(010)", "cells_in_the_ending": 1, "outer_planes_before_relaxing": "BiTi₂O, O₂ at 2.0 Å, Ti₂O at 2.9 Å", "on_the_relaxed_bare_face": "each element's outermost atom lies at a depth of 0.0 Å for Bi, 0.9 Å for O and 1.3 Å for Ti", "note": "The lattice lengths are the unstrained crystal's, and the bare levels the strained film's.", "bare_work_function_eV": 3.33}, "fit": "4 cells of BiTi₈O₇(010) on 6 of ZrTe(10-10), with [100] along [1-210], in 88.0 Å² and 176 atoms; the film is strained by −2.9% and −3.5% in the plane and +2.3% along its normal", "values": {"work_of_separation_J_per_m2": 0.72, "shortest_distance_across_A": 3.06, "contact_potential_eV": -1.32}, "standard_errors": {}, "definitions": {"work_of_separation_J_per_m2": "The energy to part the interface into two relaxed slabs, with the film still strained.", "shortest_distance_across_A": "The shortest distance between an atom of the substrate and one of the film.", "contact_potential_eV": "The film's work function less the substrate's, on the bare faces that join."}, "search": ["the learned potential PET-MAD, with D3's dispersion, relaxed 32 placings of 2 pairs of endings, and has a work of separation of 0.82 J/m² for this one", "ZrTe ends, before relaxing and in one cell of its face, in Te, Zr at 1.1 Å", "BiTi₈O₇ ends, before relaxing and in one cell of its face, in BiTi₂O, O₂ at 2.0 Å, Ti₂O at 2.9 Å"], "other_endings": ["in the same DFT with BiTi₈O₇ ending in O₂, Ti₂O at 0.9 Å, Ti at 1.4 Å, Ti at 3.0 Å, which ranks 0.31 J/m² behind: contact potential −0.33 eV and work of separation 0.45 J/m², with a bare work function of 4.31 eV for BiTi₈O₇ and O–Te nearest across (its joined cell's furthest atom, of O, moved 0.22 Å)"], "bonding": "shortest distance across 3.06 Å (Ti–Te, the film's atom first); contacts within 1.17 times their covalent radii and 0.7 Å of both atoms' shortest: Ti–Te 6.8 per nm² at 3.06–3.18 Å, Bi–Zr 1.1 per nm² at 3.25 Å", "structure": {"cell_A": [[7.571, 0.0, 0.0], [0.0, 11.62, 0.0], [0.0, 0.0, 43.2]], "symbols": "Zr Te Zr Te Zr Te Zr Te Zr Te Zr Te Zr Te Zr Te Zr Te Zr Te Zr Te Zr Te Zr Te Zr Te Zr Te Zr Te Zr Te Zr Te Zr Te Zr Te Zr Te Zr Te Zr Te Zr Te O O Ti Ti O Ti Ti O Ti Ti O O Bi Ti Ti O O O Ti Ti O Ti Ti O Ti Ti O O Bi Ti Ti O O O Ti Ti O Ti Ti O Ti Ti O O Bi Ti Ti O O O Ti Ti O Ti Ti O Ti Ti O O Bi Ti Ti O O O Ti Ti O Ti Ti O Ti Ti O O Bi Ti Ti O O O Ti Ti O Ti Ti O Ti Ti O O Bi Ti Ti O O O Ti Ti O Ti Ti O Ti Ti O O Bi Ti Ti O O O Ti Ti O Ti Ti O Ti Ti O O Bi Ti Ti O", "substrate_atoms": 48, "positions_from_the_learned_potential_A": [[1.88, 0.0, 7.29], [3.78, 1.94, 8.04], [7.57, 11.62, 10.25], [1.89, 1.94, 11.36], [1.9, 0.0, 13.54], [3.79, 1.93, 14.66], [0.0, 0.06, 16.68], [1.86, 1.91, 18.05], [1.88, 3.87, 7.29], [3.78, 5.81, 8.04], [7.57, 3.87, 10.25], [1.89, 5.81, 11.36], [1.93, 3.88, 13.54], [3.78, 5.83, 14.69], [0.0, 3.84, 16.77], [1.83, 5.8, 18.04], [1.88, 7.75, 7.29], [3.78, 9.68, 8.04], [7.57, 7.75, 10.25], [1.89, 9.68, 11.36], [1.89, 7.74, 13.54], [3.78, 9.67, 14.66], [0.0, 7.72, 16.7], [1.78, 9.73, 17.95], [5.67, 0.0, 7.29], [7.56, 1.94, 8.04], [3.78, 11.62, 10.25], [5.68, 1.94, 11.36], [5.67, 0.0, 13.54], [7.57, 1.97, 14.57], [3.79, 0.0, 16.81], [5.72, 1.9, 18.06], [5.67, 3.87, 7.29], [7.56, 5.81, 8.04], [3.78, 3.87, 10.25], [5.68, 5.81, 11.36], [5.64, 3.88, 13.54], [7.57, 5.78, 14.6], [3.79, 3.87, 16.83], [5.75, 5.8, 18.04], [5.67, 7.75, 7.29], [7.56, 9.68, 8.04], [3.78, 7.75, 10.25], [5.68, 9.68, 11.36], [5.68, 7.74, 13.54], [7.57, 9.69, 14.59], [3.79, 7.76, 16.88], [5.8, 9.73, 17.95], [1.42, 0.87, 35.91], [6.16, 0.87, 35.91], [2.34, 11.04, 35.06], [5.24, 11.04, 35.05], [3.79, 0.87, 34.94], [0.01, 0.87, 34.61], [3.79, 0.86, 32.94], [0.01, 0.87, 32.58], [1.42, 11.03, 32.44], [6.16, 11.04, 32.44], [2.45, 0.86, 31.49], [5.13, 0.87, 31.49], [0.01, 11.03, 29.49], [5.15, 0.9, 29.49], [2.44, 0.83, 29.48], [3.79, 11.03, 29.48], [5.11, 0.86, 27.47], [2.47, 0.87, 27.47], [6.15, 11.04, 26.55], [1.43, 11.03, 26.54], [0.01, 0.86, 26.41], [3.79, 0.86, 25.98], [0.01, 0.85, 24.41], [3.79, 0.84, 24.01], [5.21, 11.02, 23.83], [2.37, 11.02, 23.82], [6.27, 0.85, 22.92], [1.31, 0.85, 22.92], [3.79, 10.99, 20.88], [1.36, 0.87, 20.97], [6.22, 0.87, 20.97], [0.0, 11.04, 20.74], [1.42, 3.77, 35.91], [6.16, 3.77, 35.91], [2.34, 2.32, 35.06], [5.24, 2.32, 35.05], [3.79, 3.77, 34.94], [0.01, 3.77, 34.61], [3.79, 3.77, 32.94], [0.01, 3.77, 32.58], [1.42, 2.32, 32.44], [6.16, 2.32, 32.44], [2.45, 3.77, 31.49], [5.13, 3.77, 31.49], [0.01, 2.32, 29.49], [5.15, 3.8, 29.49], [2.44, 3.73, 29.48], [3.79, 2.32, 29.48], [5.11, 3.76, 27.47], [2.47, 3.77, 27.47], [6.15, 2.32, 26.55], [1.43, 2.31, 26.54], [0.01, 3.77, 26.41], [3.79, 3.77, 25.98], [0.01, 3.77, 24.42], [3.79, 3.77, 24.02], [5.21, 2.31, 23.85], [2.38, 2.31, 23.85], [6.28, 3.77, 22.94], [1.3, 3.77, 22.94], [3.79, 2.32, 21.12], [1.37, 3.76, 21.01], [6.22, 3.76, 21.01], [0.0, 2.32, 20.86], [1.42, 6.68, 35.91], [6.16, 6.68, 35.91], [2.34, 5.23, 35.06], [5.24, 5.23, 35.05], [3.79, 6.68, 34.94], [0.01, 6.68, 34.61], [3.79, 6.67, 32.94], [0.01, 6.68, 32.58], [1.42, 5.22, 32.44], [6.16, 5.23, 32.44], [2.45, 6.67, 31.49], [5.13, 6.68, 31.49], [0.01, 5.22, 29.49], [5.15, 6.71, 29.49], [2.44, 6.64, 29.48], [3.79, 5.22, 29.48], [5.11, 6.67, 27.47], [2.47, 6.68, 27.47], [6.15, 5.23, 26.55], [1.43, 5.22, 26.54], [0.01, 6.67, 26.41], [3.79, 6.67, 25.98], [0.0, 6.67, 24.41], [3.79, 6.71, 24.01], [5.21, 5.24, 23.85], [2.38, 5.23, 23.85], [6.25, 6.71, 22.91], [1.32, 6.7, 22.91], [3.79, 5.28, 21.17], [1.35, 6.64, 20.96], [6.23, 6.65, 20.97], [0.0, 5.2, 20.84], [1.42, 9.58, 35.91], [6.16, 9.58, 35.91], [2.34, 8.13, 35.06], [5.24, 8.13, 35.05], [3.79, 9.58, 34.94], [0.01, 9.58, 34.61], [3.79, 9.58, 32.94], [0.01, 9.58, 32.58], [1.42, 8.13, 32.44], [6.16, 8.13, 32.44], [2.45, 9.58, 31.49], [5.13, 9.58, 31.49], [0.01, 8.13, 29.49], [5.15, 9.61, 29.49], [2.44, 9.54, 29.48], [3.79, 8.13, 29.48], [5.11, 9.57, 27.47], [2.47, 9.59, 27.47], [6.15, 8.13, 26.55], [1.43, 8.12, 26.54], [0.01, 9.58, 26.41], [3.79, 9.58, 25.98], [0.0, 9.58, 24.4], [3.79, 9.55, 23.98], [5.23, 8.13, 23.88], [2.35, 8.13, 23.88], [6.25, 9.55, 22.89], [1.33, 9.55, 22.89], [3.79, 8.06, 20.11], [1.35, 9.57, 20.94], [6.23, 9.57, 20.94], [0.0, 8.11, 20.71]], "relaxed_positions_A": [[1.88, 0.0, 7.29], [3.78, 1.94, 8.04], [7.57, 11.62, 10.25], [1.89, 1.94, 11.36], [1.91, 0.0, 13.55], [3.78, 1.94, 14.65], [0.0, 0.04, 16.66], [1.84, 1.9, 18.03], [1.88, 3.87, 7.29], [3.78, 5.81, 8.04], [7.57, 3.87, 10.25], [1.89, 5.81, 11.36], [1.92, 3.88, 13.56], [3.78, 5.82, 14.67], [0.0, 3.85, 16.73], [1.82, 5.8, 18.01], [1.88, 7.75, 7.29], [3.78, 9.68, 8.04], [7.57, 7.75, 10.25], [1.89, 9.68, 11.36], [1.9, 7.74, 13.55], [3.78, 9.67, 14.64], [0.0, 7.74, 16.69], [1.8, 9.73, 17.93], [5.67, 0.0, 7.29], [7.56, 1.94, 8.04], [3.78, 11.62, 10.25], [5.68, 1.94, 11.36], [5.66, 0.0, 13.55], [7.57, 1.96, 14.56], [3.79, 0.01, 16.77], [5.73, 1.9, 18.03], [5.67, 3.87, 7.29], [7.56, 5.81, 8.04], [3.78, 3.87, 10.25], [5.68, 5.81, 11.36], [5.65, 3.88, 13.56], [7.57, 5.8, 14.59], [3.79, 3.87, 16.81], [5.76, 5.8, 18.01], [5.67, 7.75, 7.29], [7.56, 9.68, 8.04], [3.78, 7.75, 10.25], [5.68, 9.68, 11.36], [5.67, 7.74, 13.55], [7.57, 9.68, 14.57], [3.79, 7.76, 16.84], [5.78, 9.73, 17.93], [1.42, 0.86, 35.94], [6.16, 0.86, 35.94], [2.34, 11.03, 35.09], [5.24, 11.03, 35.08], [3.79, 0.86, 34.97], [0.0, 0.86, 34.64], [3.79, 0.86, 32.97], [0.01, 0.86, 32.61], [1.42, 11.02, 32.47], [6.16, 11.03, 32.47], [2.44, 0.85, 31.52], [5.13, 0.86, 31.52], [0.01, 11.02, 29.52], [5.15, 0.89, 29.52], [2.44, 0.82, 29.51], [3.79, 11.02, 29.52], [5.11, 0.85, 27.5], [2.46, 0.86, 27.5], [6.15, 11.03, 26.58], [1.43, 11.02, 26.57], [0.0, 0.85, 26.44], [3.79, 0.85, 26.01], [0.0, 0.85, 24.45], [3.79, 0.84, 24.02], [5.19, 11.01, 23.86], [2.39, 11.01, 23.86], [6.27, 0.84, 22.98], [1.31, 0.84, 22.98], [3.79, 10.97, 20.91], [1.36, 0.87, 21.0], [6.22, 0.86, 20.99], [0.0, 11.01, 20.83], [1.42, 3.76, 35.94], [6.16, 3.77, 35.94], [2.34, 2.31, 35.09], [5.24, 2.31, 35.08], [3.79, 3.76, 34.97], [0.0, 3.77, 34.64], [3.79, 3.76, 32.97], [0.01, 3.76, 32.61], [1.42, 2.31, 32.47], [6.16, 2.31, 32.47], [2.44, 3.76, 31.52], [5.13, 3.76, 31.52], [0.01, 2.31, 29.52], [5.15, 3.79, 29.52], [2.44, 3.72, 29.51], [3.79, 2.31, 29.52], [5.11, 3.76, 27.5], [2.46, 3.77, 27.5], [6.15, 2.31, 26.58], [1.43, 2.3, 26.57], [0.0, 3.76, 26.44], [3.79, 3.76, 26.01], [0.0, 3.76, 24.46], [3.79, 3.76, 24.03], [5.19, 2.3, 23.89], [2.39, 2.3, 23.89], [6.27, 3.76, 23.0], [1.3, 3.76, 23.0], [3.79, 2.31, 21.13], [1.37, 3.76, 21.05], [6.21, 3.76, 21.05], [0.0, 2.31, 20.9], [1.42, 6.67, 35.94], [6.16, 6.67, 35.94], [2.34, 5.22, 35.09], [5.24, 5.22, 35.08], [3.79, 6.67, 34.97], [0.0, 6.67, 34.64], [3.79, 6.67, 32.97], [0.01, 6.67, 32.61], [1.42, 5.21, 32.47], [6.16, 5.22, 32.47], [2.44, 6.66, 31.52], [5.13, 6.67, 31.52], [0.01, 5.21, 29.52], [5.15, 6.7, 29.52], [2.44, 6.63, 29.51], [3.79, 5.21, 29.52], [5.11, 6.66, 27.5], [2.46, 6.67, 27.5], [6.15, 5.22, 26.58], [1.43, 5.21, 26.57], [0.0, 6.66, 26.44], [3.79, 6.66, 26.01], [0.0, 6.65, 24.46], [3.79, 6.71, 24.01], [5.18, 5.23, 23.89], [2.4, 5.23, 23.89], [6.27, 6.68, 22.98], [1.31, 6.68, 22.98], [3.79, 5.26, 21.15], [1.37, 6.65, 21.0], [6.21, 6.65, 21.0], [0.0, 5.2, 20.92], [1.42, 9.58, 35.94], [6.16, 9.58, 35.94], [2.34, 8.12, 35.09], [5.24, 8.12, 35.08], [3.79, 9.57, 34.97], [0.0, 9.58, 34.64], [3.79, 9.57, 32.97], [0.01, 9.57, 32.61], [1.42, 8.12, 32.47], [6.16, 8.12, 32.47], [2.44, 9.57, 31.52], [5.13, 9.57, 31.52], [0.01, 8.12, 29.52], [5.15, 9.6, 29.52], [2.44, 9.53, 29.51], [3.79, 8.12, 29.52], [5.11, 9.57, 27.5], [2.46, 9.58, 27.5], [6.15, 8.12, 26.58], [1.43, 8.11, 26.57], [0.0, 9.57, 26.44], [3.79, 9.57, 26.01], [0.0, 9.58, 24.44], [3.79, 9.54, 23.99], [5.22, 8.12, 23.88], [2.36, 8.12, 23.88], [6.27, 9.56, 22.96], [1.31, 9.56, 22.96], [3.79, 8.03, 20.08], [1.37, 9.55, 20.95], [6.2, 9.55, 20.95], [0.0, 8.1, 20.79]], "largest_force_eV_per_A": 0.059}, "notes_on_the_results": {"warnings": [""]}, "run_times": ["structure search with the learned potential PET-MAD and D3 (176 atoms): 227 s on 16 vCPUs (AMD EPYC).", "r²SCAN+rVV10 relaxation of a slab in our DFT code, 4 runs (128 to 176 atoms): 258 to 921 s each on 16 vCPUs (Intel Xeon).", "r²SCAN+rVV10 single point of a slab in our DFT code, 2 runs (176 atoms): 225 to 301 s each on 60 vCPUs (AMD EPYC).", "r²SCAN+rVV10 relaxation of a slab in our DFT code (48 atoms): 155 s on 16 vCPUs (Intel Xeon).", "r²SCAN+rVV10 single point of a slab in our DFT code, 3 runs (48 to 128 atoms): 60 to 228 s each on 16 vCPUs (Intel Xeon).", "r²SCAN+rVV10 single point of a slab in our DFT code, 2 runs (176 atoms): 566 to 1,001 s each on 32 vCPUs (Intel Xeon).", "r²SCAN+rVV10 single point of a slab in our DFT code, 2 runs (48 atoms): 473 to 480 s each on 8 vCPUs (Intel Xeon).", "r²SCAN+rVV10 single point of a slab in our DFT code, 2 runs (128 atoms): 448 to 505 s each on 16 vCPUs (Intel Xeon).", "r²SCAN+rVV10 relaxation of a slab in our DFT code (48 atoms): 193 s on 8 vCPUs (Intel Xeon)."]}